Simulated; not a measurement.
{"formula": "RbCuFeBr5", "space_group": "P1", "property": "magnetic ground state among collinear orders", "method": {"name": "r²SCAN+U+rVV10 (U = 2.5 eV on Fe)", "program": "dft", "known_error": "On oxides and halides with a U in our tests, it told rightly whether a magnet has a net moment or is an antiferromagnet in 158 of 184, missed measured ordered moments by 0.3 μB on average, and gave an order to 10 of 11 that really have none. Its competing phases and elements may have used any of our builds. Put on one zero, their energies agreed within 0.13 meV per atom in nine of ten, but about one magnetic run in fifty ended in another state."}, "notes": ["The moments are spins alone, and a site's is that within a sphere whose radius is about 0.4 of its atom's shortest bond.", "A label such as Cu1 counts that element's sites, in the structure's order.", "r²SCAN binds monovalent Cu in halides too weakly against divalent Cu and the metal, by 0.3 to 0.5 eV for each Cu atom in our tests against measurement. So it makes the real CuCl, CuBr and CuI unstable, and halides with less Cu too stable."], "caution": "Some of these results are doubtful; see the notes after them.", "values": {"magnetic_order": "antiferromagnetic", "kind_of_order_is_decided_in_this_method": false, "net_moment_μB_per_formula_unit": 0.0, "site_moments_μB": {"Cu1": [0.42, -0.42], "Cu2": [0.43, -0.43], "Fe2": [3.55, -3.55], "Fe1": [3.63, -3.63], "Br8": [0.13, -0.13], "Br3": [0.11, -0.11], "Br10": [0.05, -0.05], "Br6": [0.11, -0.11], "Br7": [0.1, -0.1], "Br1": [0.07, -0.07], "Br2": [0.04, -0.04], "Br4": [0.06, -0.06], "Br9": [0.04, -0.04]}, "list_of_orders": [{"order": "parallel spins", "energy_meV_per_magnetic_atom": 0}, {"order": "spins opposed in none of the Cu–Fe pairs at 4.29 Å, none of the Cu–Cu pairs at 4.50 Å, half of the Cu–Fe pairs at 5.09 Å and half of the Fe–Fe pairs at 5.54 Å", "energy_meV_per_magnetic_atom": 0.1}, {"order": "the ground state's order (spins opposed in 1/4 of the Cu–Fe pairs at 4.29 Å, half of the Cu–Cu pairs at 4.50 Å, 1/4 of the Cu–Fe pairs at 5.09 Å and none of the Fe–Fe pairs at 5.54 Å)", "energy_meV_per_magnetic_atom": 2.9}]}, "structure": {"cell": {"a": 7.498, "b": 7.697, "c": 8.996, "alpha": 100.19, "beta": 101.32, "gamma": 104.37}, "sites": [["Rb", "1a", 0, 0, 0], ["Rb", "1a", 0.3085, 0.7212, 0.4712], ["Cu", "1a", 0.6454, 0.3535, 0.7344], ["Cu", "1a", 0.6587, 0.3672, 0.2349], ["Fe", "1a", 0.3467, 0.6574, 0.9691], ["Fe", "1a", 0.9675, 0.0638, 0.502], ["Br", "1a", 0.0598, 0.6034, 0.771], ["Br", "1a", 0.2557, 0.1222, 0.704], ["Br", "1a", 0.3564, 0.4211, 0.1193], ["Br", "1a", 0.4245, 0.9403, 0.1654], ["Br", "1a", 0.5468, 0.3886, 0.4701], ["Br", "1a", 0.5877, 0.6519, 0.822], ["Br", "1a", 0.7196, 0.0628, 0.6466], ["Br", "1a", 0.7669, 0.3321, 0.9988], ["Br", "1a", 0.8848, 0.7793, 0.3016], ["Br", "1a", 0.9589, 0.305, 0.3519]], "relaxed_in": "r²SCAN+U+rVV10 (U = 2.5 eV on Fe)", "starting_structure": "a calculated one from the Alexandria database"}, "ground_state": {"method": "r²SCAN+U+rVV10", "program": "dft", "energy_above_hull_meV_per_atom": 53}, "notes_on_the_results": {"notes": ["The lowest orders lie so close that the rougher and the final runs rank them differently, so the kind of order isn't decided.", "By their coarse meshes of k-points, the list's energies can be several meV off.", "The crystal's relaxation began in space group C2/c with 16 atoms in the primitive cell, and didn't keep that symmetry.", "Spins are parallel out to 4.30 Å, and opposed in all of the Cu2–Fe2 pairs at 4.37 Å and in none of the Cu1–Cu2 pairs at 4.47 Å. The spins form (0 1 −1) layers 3.2 Å apart, two up and two down. The pairs that Br bridges at over 140° are Cu–Br–Fe at 5.28 Å (140°), all opposed.", "This is the lowest state found from 23 collinear starts. The list's distances and energies, per Cu or Fe atom, are from rougher runs with fewer k-points, on the structure relaxed from parallel spins. With the two compared states relaxed and with the full k-points, this state lies 1.7 meV per Cu or Fe atom below parallel spins. The list leaves out further states, from +3.3 up.", "The electrons with a U may settle in several states, and this is the lowest that a search found in this cell.", "The crystal has moments on Cu, which has no U, and in our tests on such compounds the gap in r²SCAN+U+rVV10 was typically a third of HSE06's."]}}